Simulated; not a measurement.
{"formula": "Co3NiN", "space_group": "Pm-3m", "property": "relaxed structure and formation energy", "method": {"name": "r²SCAN", "program": "dft", "known_error": "On magnetic metals in our tests, it missed measured formation enthalpies by 0.08 eV per atom and volumes by 2% on average. Its competing phases and elements may have used any of our builds. Put on one zero, their energies agreed within 0.13 meV per atom in nine of ten, but about one magnetic run in fifty ended in another state."}, "notes": ["A learned potential took the relaxation's first steps, and DFT finished it. No distortion of lower symmetry was looked for, except any that an order of spins or orbitals brings, so the crystal may be unstable against one.", "The hull is built from a list of measured and predicted phases of these elements, in the same method. Most of those were relaxed by a learned potential and then loosely by DFT, which in a few left the potential's cell as it was.", "In our tests the cohesive energies of 22 transition metals missed by 0.4 eV per atom on average, and a compound carries its elements' errors in proportion.", "The states at the Fermi level are averaged over about 0.1 eV.", "Our list of phases has no other structure of this formula, so none was compared.", "r²SCAN can give a metal moments that are too large, or that the real one lacks, and can choose the wrong order."], "values": {"formation_energy_eV_per_atom": 0.077, "energy_above_hull_meV_per_atom": 97, "cohesive_energy_eV_per_atom": 4.65, "band_gap_eV": 0.0, "states_at_fermi_level_per_eV_per_atom": 0.99, "unenhanced_sommerfeld_coefficient_mJ_per_K2_per_mol_of_atoms": 2.34, "density_g_per_cm3": 8.17, "volume_Å3_per_atom": 10.14, "magnetic_order": "ferromagnetic", "kind_of_order_is_decided_in_this_method": true, "net_moment_μB_per_formula_unit": 5.7, "dimensions_of_bonding": 3, "is_polar": false, "nearest_neighbours_Å": {"Co–N": 1.85, "Co–Ni": 2.62}, "neighbours": {"Co": "2 N at 1.85 Å (180° apart), 8 Co at 2.62 Å and 4 Ni at 2.62 Å", "Ni": "12 Co at 2.62 Å [cuboctahedron]", "N": "6 Co at 1.85 Å [NCo₆ octahedron]"}, "shortest_distances_of_other_pairs_Å": {"Ni–Ni": 3.7}, "lowest_mixture_of_other_formulas": [{"formula": "Co3Ni", "space_group": "P6_3/mmc", "share_of_atoms": 0.8, "formation_energy_eV_per_atom": -0.021, "structure_is_from": "the Materials Project"}, {"formula": "N2", "space_group": "Pa-3", "share_of_atoms": 0.2, "formation_energy_eV_per_atom": -0.016, "structure_is_from": "the Materials Project"}], "energy_above_that_mixture_meV_per_atom": 97}, "structure": {"cell": {"a": 3.702}, "sites": [["Co", "3c", 0, 0.5, 0.5], ["Ni", "1a", 0, 0, 0], ["N", "1b", 0.5, 0.5, 0.5]], "relaxed_in": "r²SCAN", "before_relaxation": {"source": "a calculated one from the Alexandria database", "space_group": "Pm-3m", "cell": {"a": 3.72}, "sites": [["Co", "3c", 0, 0.5, 0.5], ["Ni", "1a", 0, 0, 0], ["N", "1b", 0.5, 0.5, 0.5]]}}, "notes_on_the_results": {"notes": ["The formation energy is relative to ferromagnetic fcc Co (lower in r²SCAN than its usual form), ferromagnetic fcc Ni and N₂ molecules."]}, "run_times": {"relaxation_and_ground_state": ["r²SCAN single point, 13 runs: from 4 s (5 atoms, 686 k-points, light settings) to 26 s (10 atoms, 432 k-points, spin-polarised, light settings) on 4 vCPUs, summing to 2.9 min.", "r²SCAN single point, 3 runs (spin-polarised): from 11 s (20 atoms, 256 k-points, light settings) to 20 s (20 atoms, 500 k-points) on 16 vCPUs (AMD EPYC), summing to 45 s.", "r²SCAN relaxation, 2 runs (5 atoms, 686 k-points, spin-polarised): 11 s (5 steps) and 31 s (8 steps) on 4 vCPUs.", "r²SCAN relaxation, 2 runs (spin-polarised): 19 s (10 atoms, 384 k-points, 9 steps) and 24 s (20 atoms, 196 k-points, 7 steps) on 16 vCPUs (AMD EPYC).", "r²SCAN single point with band energies (5 atoms, 13×13×13 k-mesh, bands at 146 k-points, spin-polarised): 13 s on 4 vCPUs (Intel Xeon).", "Together these used 39 vCPU-minutes."]}}